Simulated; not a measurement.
{"formula": "CaLaNi6Pt2B2", "space_group": "P6/mmm", "property": "orbital make-up of the electronic states", "method": {"name": "r²SCAN, with Löwdin's projections of the states", "program": "our DFT code", "known_error": "In our tests on 61 crystals, our DFT code and VASP agreed within 0.05 eV on a centre and 1 point on a share nine times in ten, but another choice of orbitals often changes a share by 10 to 60% of itself, and typically moves a centre by 0.1 eV, or by 0.3 for an early metal's d and 0.7 for a metal's p."}, "notes": ["Our DFT code projects the states on free atoms' orbitals, made orthogonal by Löwdin's method, and our own script averages over energy, so counts and shares are approximate.", "A shell's centre is the mean energy of the middle 80% of its filled states, over all its element's atoms, and its marks are the means around their 10% and 90% points. Its count includes its share of the bonds, so a formally empty shell has one too.", "Energies are from the Fermi level, and states are counted down to −12 eV, or −17 for La 5d and B 2p. A shell may have gaps between its marks, so its centre is a mean and needn't be a level. Weight in a distant band can pull a mark far out, and the centre too.", "Densities of states are of both spins, and are converged to about 5%, except beside narrow peaks and in dips. Those at the Fermi level are averaged over about 0.1 eV, so beside a steep edge they take in its tail.", "The rest of the states lies in shells that aren't named, such as most elements' outer s, or in no orbital, as between the atoms. Most metals' empty p shells aren't projected on, so their neighbours' counts and shares take in part of that weight.", "The empty d shell of Ca is projected on for the shares, and not for the counts.", "The d shells of Ca and La are wide enough to take in part of the neighbours' states, so their weight in the filled states and at the Fermi level can be too high.", "The f shell of La is empty in the free atom, so its count is mixed in from other states, and its weight in the filled states and at the Fermi level depends much on the projection.", "These states are calculated without spin–orbit coupling, which would split Pt 5d."], "values": {"filled_shells": {"La 5d": {"electrons_per_atom": 2.4, "centre_eV": -3.62, "lower_mark_eV": -7.9, "upper_mark_eV": -1.4}, "La 4f": {"electrons_per_atom": 0.3, "centre_eV": -2.42, "lower_mark_eV": -5.1, "upper_mark_eV": -1.0}, "Ni 3d": {"electrons_per_atom": 8.8, "centre_eV": -2.15, "lower_mark_eV": -4.1, "upper_mark_eV": -0.9}, "Pt 5d": {"electrons_per_atom": 9.2, "centre_eV": -2.94, "lower_mark_eV": -4.6, "upper_mark_eV": -0.7}, "B 2p": {"electrons_per_atom": 2.7, "centre_eV": -4.3, "lower_mark_eV": -6.9, "upper_mark_eV": -1.6}}, "states_at_the_fermi_level_per_eV_per_atom": 0.36, "mean_states_per_eV_per_atom_in_ranges_from_the_fermi_level": {"−1.5 to 0 eV": 1.26, "−0.3 to 0 eV": 0.36, "0 to 0.3 eV": 0.42, "0 to 1.5 eV": 0.4}, "shares_at_the_fermi_level_percent": {"Ni 3d": 45, "Pt 5d": 16, "B 2p": 9, "La 5d": 6, "Ca 3d": 4, "La 4f": 1, "the rest": 19}, "states_at_the_fermi_level_per_eV_per_atom_of_its_element": {"Ca 3d": 0.18, "La 5d": 0.26, "La 4f": 0.027, "Ni 3d": 0.32, "Pt 5d": 0.34, "B 2p": 0.2}}, "structure": {"cell": {"a": 5.138, "c": 7.067}, "sites": [["Ca", "1a", 0, 0, 0], ["La", "1b", 0, 0, 0.5], ["Ni", "6i", 0.5, 0, 0.3042], ["Pt", "2c", "1/3", "2/3", 0], ["B", "2d", "1/3", "2/3", 0.5]], "relaxed_in": "r²SCAN", "starting_structure": "a calculated one from the Open Quantum Materials Database"}, "ground_state": {"method": "r²SCAN", "program": "our DFT code", "energy_above_hull_meV_per_atom": 74, "magnetic_order": "none"}, "notes_on_the_results": {"notes": ["Within 1.5 eV of the Fermi level the density of states, per eV and atom and averaged over about 0.1 eV, is highest (2.56) at the lower end of that range. Within 1.5 eV of the Fermi level it is lowest (0.26) at +0.95 eV."]}, "run_times": {"this_property": ["Our DFT code, r²SCAN single point with density of states, 2 runs (12 atoms, 320 k-points, 2,250-point k-mesh for the density of states): 25 to 29 s each on 16 vCPUs (Intel Xeon).", "Of these, the runs added for the analysis of the shells (methods run: r²SCAN) used 6.7 vCPU-minutes.", "Of these, the runs added for the analysis of the Fermi level (methods run: r²SCAN) used 7.7 vCPU-minutes.", "A calculation may also rest on runs that weren't added for it."]}}